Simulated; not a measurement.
{"formula": "Hf4MoC3N2", "space_group": "R-3m", "property": "orbital make-up of the electronic states", "method": {"name": "r²SCAN, with Löwdin's projections of the states", "program": "our DFT code", "known_error": "In our tests on 61 crystals, our DFT code and VASP agreed within 0.05 eV on a centre and 1 point on a share nine times in ten, but another choice of orbitals often changes a share by 10 to 60% of itself, and typically moves a centre by 0.1 eV, or by 0.3 for an early metal's d and 0.7 for a metal's p."}, "notes": ["Our DFT code projects the states on free atoms' orbitals, made orthogonal by Löwdin's method, and our own script averages over energy, so counts and shares are approximate.", "A shell's centre is the mean energy of the middle 80% of its filled states, over all its element's atoms, and its marks are the means around their 10% and 90% points. Its count includes its share of the bonds, so a formally empty shell has one too.", "What a shell has below the lowest energy that is counted, as in the 2s bands of N, O and F, is left out, so its count can be short.", "Energies are from the Fermi level, and states are counted down to −12 eV. A shell may have gaps between its marks, so its centre is a mean and needn't be a level. Weight in a distant band can pull a mark far out, and the centre too.", "Densities of states are of both spins, and are converged to about 5%, except beside narrow peaks and in dips. Those at the Fermi level are averaged over about 0.1 eV, so beside a steep edge they take in its tail.", "The rest of the states lies in shells that aren't named, such as most elements' outer s, or in no orbital, as between the atoms. Most metals' empty p shells aren't projected on, so their neighbours' counts and shares take in part of that weight.", "These states are calculated without spin–orbit coupling, which would split Hf 5d."], "values": {"filled_shells": {"Hf 5d": {"electrons_per_atom": 2.5, "centre_eV": -4.6, "lower_mark_eV": -8.4, "upper_mark_eV": -1.5}, "Mo 4d": {"electrons_per_atom": 4.6, "centre_eV": -4.04, "lower_mark_eV": -7.2, "upper_mark_eV": -0.8}, "C 2p": {"electrons_per_atom": 3.3, "centre_eV": -4.35, "lower_mark_eV": -6.4, "upper_mark_eV": -2.2}, "N 2p": {"electrons_per_atom": 4.2, "centre_eV": -5.18, "lower_mark_eV": -6.8, "upper_mark_eV": -3.0}}, "states_at_the_fermi_level_per_eV_per_atom": 0.22, "mean_states_per_eV_per_atom_in_ranges_from_the_fermi_level": {"−1.5 to 0 eV": 0.2, "−0.3 to 0 eV": 0.2, "0 to 0.3 eV": 0.23, "0 to 1.5 eV": 0.39}, "shares_at_the_fermi_level_percent": {"Hf 5d": 43, "Mo 4d": 30, "C 2p": 16, "N 2p": 7, "the rest": 4}, "states_at_the_fermi_level_per_eV_per_atom_of_its_element": {"Hf 5d": 0.24, "Mo 4d": 0.66, "C 2p": 0.12, "N 2p": 0.077}}, "structure": {"cell": {"a": 3.219, "c": 39.104}, "sites": [["Hf", "6c", 0, 0, 0.1997], ["Hf", "6c", 0, 0, 0.3966], ["Mo", "3a", 0, 0, 0], ["C", "3b", 0, 0, 0.5], ["C", "6c", 0, 0, 0.3016], ["N", "6c", 0, 0, 0.0982]], "relaxed_in": "r²SCAN", "starting_structure": "a calculated one, made by putting other elements into a structure from the Materials Project or the Crystallography Open Database and relaxing it with the learned potential PET-OMat"}, "ground_state": {"method": "r²SCAN", "program": "our DFT code", "energy_above_hull_meV_per_atom": 51, "magnetic_order": "none"}, "notes_on_the_results": {"notes": ["Within 1.5 eV of the Fermi level the density of states, per eV and atom and averaged over about 0.1 eV, is highest (0.52) at +1.10 eV. Within 1.5 eV of the Fermi level it is lowest (0.16) at −1.10 eV."]}, "run_times": {"this_property": ["Our DFT code, r²SCAN single point with density of states (10 atoms, 13×13×13 k-mesh, 24×24×24 k-mesh for the density of states): 62 s on 16 vCPUs (AMD EPYC)."]}}